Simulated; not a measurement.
{"formula": "TiPd5Au6", "space_group": "Cmmm", "property": "Bader charges", "method": {"name": "r²SCAN, with Bader's analysis of the density", "program": "our DFT code", "known_error": "In our tests on over 100 crystals, our DFT code's and VASP's mean charges of an element differed by 0.01 e in the median, and by about 0.3 e at most, in perchlorates, where our DFT code's match a calculation with all the electrons."}, "notes": ["Sites are numbered by element in the order of the structure's list, and are given only where an element's atoms differ by 0.05 e or more.", "A Bader charge is not an oxidation state: in a salt it's usually smaller, and in an alloy it also counts how the atoms share the space.", "Our own script averages the atoms' charges, and gives any maximum of the density on a bond between two like atoms of a non-metal or metalloid to those atoms.", "Electrons between the atoms, as in an electride, count as an atom's unless the density has a maximum there.", "The values leave out spin–orbit coupling."], "values": {"mean_charges_e": {"Ti": 1.65, "Pd": -0.04, "Au": -0.24}, "charges_of_unlike_sites_e": {"Pd1": 0.03, "Pd2": -0.14, "Pd3": 0.03, "Au1": -0.3, "Au2": -0.21}, "mean_basin_volumes_Å3": {"Ti": 9.6, "Pd": 15.5, "Au": 17.7}}, "structure": {"cell": {"a": 3.957, "b": 12.115, "c": 8.072}, "sites": [["Ti", "2a", 0, 0, 0], ["Pd", "2d", 0, 0, 0.5], ["Pd", "4i", 0, 0.3434, 0], ["Pd", "4j", 0, 0.3337, 0.5], ["Au", "4l", 0, 0.5, 0.2504], ["Au", "8n", 0, 0.1667, 0.2484]], "relaxed_in": "r²SCAN", "starting_structure": "a calculated one from the Alexandria database"}, "ground_state": {"method": "r²SCAN", "program": "our DFT code", "energy_above_hull_meV_per_atom": 48, "magnetic_order": "none"}, "run_times": {"this_property": ["Our DFT code, r²SCAN single point with Bader charges (12 atoms, 432 k-points): 64 s on 4 vCPUs (Intel Xeon)."]}}